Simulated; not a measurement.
{"material": "amorphous Tm₁O₁.₀₉N₀.₂₇ on Si", "family": "amorphous insulators on silicon, germanium and other cubic channels", "design": {"channel": "Si", "host": "Tm", "guest": null, "share": 0.3, "nitrogen": 0.2}, "what": "one periodic stack of amorphous Tm₁O₁.₀₉N₀.₂₇ and Si(001), with two interfaces", "formula": "Tm48N16O64Si88", "method": "A stack is periodic, with two abrupt interfaces on Si(001), and has no native oxide, interlayer, hydrogen or fixed charge. The insulator has just enough extra anions to take the electrons of the faces' cut bonds. The insulator was melted and quenched between the faces by the learned potential PET-MAD, with every mass set to 25 u, under restraints that keep the channel whole, its back bonds free of anions, the anions apart and the film unpolarised. Then r²SCAN relaxed it for up to about eight steps at one k-point, with the channel's inner planes held, and lined up the two sides by the potentials at their atoms. The insulator's edges are medians over 6 cells of the glass alone, which PET-MAD quenched and r²SCAN relaxed. They are from PBE0 with 1/ε∞ of exact exchange, in one snapshot of PET-MAD's zero-point and 300 K vibrations. The channel's edges are HSE06's at r²SCAN's lattice, with the valence edge raised as spin–orbit coupling raises r²SCAN's. The code is our DFT code, but for the channel's lattice and spin–orbit shift and the glass's ε∞, which are VASP's.", "check_against_measurements": {"summary": "This method failed its check, against internal photoemission from one group on 12 channels and photoemission from seven groups on silicon. Between channels, a change in the insulator's conduction edge over the channel's valence edge was 0.68 eV off (root mean square), where 0.5 was allowed and predicting no change gives 0.70. A change of insulator was 0.69 eV off for electrons, against 0.64, and 0.87 for holes, against 0.92. Without silica, both were about twice as far off as predicting no change. Against internal photoemission, the conduction edges of insulators other than silica lay 0.5 eV too low on silicon, on average, and 0.5 eV too high on germanium. Barriers for holes were 0.7 eV too high on average, and Al₂O₃'s and HfO₂'s on silicon 0.9 to 2.3 eV too high. Nine of the alloy channels weren't compared, SiGe among them. The channel's gap, which the barrier for electrons subtracts, is unchecked, as are the density, the permittivity and the bonds.", "properties": {}}, "known_limit": "Where our DFT code holds a lanthanide's 4f shell in the core, it uses pslibrary's PAW files with an added f projector. That projector was set by agreement with VASP, so a repeat in VASP isn't wholly independent.", "caveats": ["The potential feels no long-range field, and it sets where the ions near the interface end up, and so the interface's dipole. Melting eight pairs again in r²SCAN moved their mean barriers by up to 0.7 eV, and the standard errors leave that out.", "A stack has a gap if r²SCAN gives it over 0.3 eV at its one k-point. The others are averaged in, and the mean is unsound if they are the majority.", "The learned potential treated Tm as Lu. DFT has Tm with its 4f shell in the core, so the edges leave out any 4f levels.", "By our own rule, a cell is partly crystallised if its cations' strongest Bragg peak is over half a perfect crystal's. Glassy ones have 0.15 to 0.4 of it, and some lie between.", "The hybrid's gaps of these glasses can miss those of real films by about 2 eV either way. Silica's is 9.9 eV against a measured 8.9 (Afanas'ev and Stesmans, 2000)."], "this_stack": {"electron_barrier_ev": 1.301, "hole_barrier_ev": 1.585, "r2scan_gap_at_one_k_point_ev": 0.28}, "mean_of_all_stacks": {"electron_barrier_ev": 1.299, "hole_barrier_ev": 1.587, "percent_with_a_gap": 70.0}, "partly_crystallised": false, "strongest_bragg_peak_of_the_cations": 0.348, "mean_atom_of_the_channel_faces": {"bonds_to_insulator_anions": 1.938, "bonds_to_insulator_cations": 0.0, "bonds_along_the_face": 0.0, "share_with_under_four_bonds": 0.062}, "largest_force_left_ev_angstrom": 0.051, "quench_ps": 13.8, "structure_from_learned_potential": {"lattice_angstrom": [[10.88, 0.0, 0.0], [0.0, 10.88, 0.0], [0.0, 0.0, 30.774]], "sites_fractional": [["Si", 0.9704, 0.9536, 0.4549], ["Si", 0.2698, 0.2622, 0.4373], ["Si", 0.0076, 0.4666, 0.4399], ["Si", 0.2685, 0.7693, 0.4393], ["Si", 0.5001, 0.9488, 0.4377], ["Si", 0.787, 0.2866, 0.4491], ["Si", 0.4831, 0.4605, 0.4493], ["Si", 0.7793, 0.7394, 0.4475], ["Si", 0.135, 0.3656, 0.3909], ["Si", 0.3887, 0.1147, 0.3982], ["Si", 0.1196, 0.8776, 0.3996], ["Si", 0.3776, 0.6094, 0.4025], ["Si", 0.6323, 0.3735, 0.4002], ["Si", 0.8759, 0.1166, 0.4075], ["Si", 0.6399, 0.8447, 0.3961], ["Si", 0.8896, 0.614, 0.399], ["Si", 0.995, 0.238, 0.3552], ["Si", 0.2491, 0.9999, 0.3547], ["Si", 0.0011, 0.7493, 0.3542], ["Si", 0.2516, 0.5038, 0.3522], ["Si", 0.506, 0.2499, 0.3545], ["Si", 0.7509, 0.9992, 0.357], ["Si", 0.4963, 0.7383, 0.3542], ["Si", 0.7517, 0.5011, 0.3548], ["Si", 0.125, 0.125, 0.3093], ["Si", 0.375, 0.375, 0.3093], ["Si", 0.125, 0.625, 0.3093], ["Si", 0.375, 0.875, 0.3093], ["Si", 0.625, 0.125, 0.3093], ["Si", 0.875, 0.375, 0.3093], ["Si", 0.625, 0.625, 0.3093], ["Si", 0.875, 0.875, 0.3093], ["Si", 0.0, 0.0, 0.2652], ["Si", 0.25, 0.25, 0.2652], ["Si", 0.0, 0.5, 0.2652], ["Si", 0.25, 0.75, 0.2652], ["Si", 0.5, 0.0, 0.2652], ["Si", 0.75, 0.25, 0.2652], ["Si", 0.5, 0.5, 0.2652], ["Si", 0.75, 0.75, 0.2652], ["Si", 0.125, 0.375, 0.221], ["Si", 0.375, 0.125, 0.221], ["Si", 0.125, 0.875, 0.221], ["Si", 0.375, 0.625, 0.221], ["Si", 0.625, 0.375, 0.221], ["Si", 0.875, 0.125, 0.221], ["Si", 0.625, 0.875, 0.221], ["Si", 0.875, 0.625, 0.221], ["Si", 0.0, 0.25, 0.1768], ["Si", 0.25, 0.0, 0.1768], ["Si", 0.0, 0.75, 0.1768], ["Si", 0.25, 0.5, 0.1768], ["Si", 0.5, 0.25, 0.1768], ["Si", 0.75, 0.0, 0.1768], ["Si", 0.5, 0.75, 0.1768], ["Si", 0.75, 0.5, 0.1768], ["Si", 0.125, 0.125, 0.1326], ["Si", 0.375, 0.375, 0.1326], ["Si", 0.125, 0.625, 0.1326], ["Si", 0.375, 0.875, 0.1326], ["Si", 0.625, 0.125, 0.1326], ["Si", 0.875, 0.375, 0.1326], ["Si", 0.625, 0.625, 0.1326], ["Si", 0.875, 0.875, 0.1326], ["Si", 0.0057, 0.9972, 0.0878], ["Si", 0.2424, 0.2565, 0.0886], ["Si", 0.9932, 0.5073, 0.0874], ["Si", 0.2429, 0.7584, 0.0848], ["Si", 0.4951, 0.0025, 0.0868], ["Si", 0.752, 0.2507, 0.0868], ["Si", 0.4985, 0.5003, 0.0882], ["Si", 0.7413, 0.7581, 0.0882], ["Si", 0.1124, 0.3781, 0.0433], ["Si", 0.3629, 0.1294, 0.0449], ["Si", 0.1197, 0.8852, 0.0349], ["Si", 0.3726, 0.6276, 0.0447], ["Si", 0.6262, 0.3785, 0.0419], ["Si", 0.8882, 0.1269, 0.0451], ["Si", 0.6136, 0.8758, 0.0405], ["Si", 0.8716, 0.6421, 0.0441], ["Si", 0.0226, 0.2314, 0.9939], ["Si", 0.2281, 0.0416, 0.9913], ["Si", 0.9599, 0.7828, 0.9916], ["Si", 0.2579, 0.488, 0.0032], ["Si", 0.4676, 0.2745, 0.0023], ["Si", 0.7673, 0.992, 0.0054], ["Si", 0.5064, 0.7225, 0.9947], ["Si", 0.7313, 0.5358, 0.0011], ["Tm", 0.7037, 0.157, 0.7011], ["O", 0.2059, 0.0322, 0.7084], ["O", 0.1781, 0.1475, 0.5742], ["Tm", 0.3417, 0.1872, 0.7022], ["O", 0.2476, 0.8919, 0.5762], ["O", 0.5242, 0.2768, 0.8189], ["N", 0.0335, 0.8057, 0.6762], ["O", 0.5819, 0.9822, 0.4808], ["O", 0.7951, 0.1725, 0.8946], ["Tm", 0.8649, 0.8902, 0.6451], ["O", 0.6194, 0.6247, 0.9847], ["O", 0.0582, 0.0255, 0.7757], ["Tm", 0.5399, 0.4833, 0.8455], ["Tm", 0.0052, 0.0797, 0.7095], ["Tm", 0.5235, 0.1718, 0.4885], ["Tm", 0.3295, 0.285, 0.8194], ["O", 0.4465, 0.9161, 0.807], ["N", 0.4514, 0.5661, 0.6409], ["O", 0.6311, 0.7275, 0.5679], ["Tm", 0.5983, 0.4196, 0.7442], ["Tm", 0.3859, 0.7435, 0.592], ["Tm", 0.7216, 0.2851, 0.9457], ["Tm", 0.1094, 0.4176, 0.7174], ["N", 0.9837, 0.5313, 0.7688], ["O", 0.4993, 0.775, 0.7248], ["O", 0.2524, 0.7683, 0.7604], ["Tm", 0.6373, 0.9344, 0.5499], ["O", 0.162, 0.4147, 0.5628], ["O", 0.2125, 0.6417, 0.6004], ["O", 0.8022, 0.4783, 0.9592], ["O", 0.7021, 0.2357, 0.6377], ["O", 0.8236, 0.9971, 0.7095], ["N", 0.6799, 0.4546, 0.5832], ["Tm", 0.0691, 0.7148, 0.7401], ["O", 0.0033, 0.703, 0.9477], ["O", 0.1799, 0.5857, 0.6958], ["N", 0.0149, 0.0559, 0.6367], ["Tm", 0.9867, 0.5, 0.9314], ["O", 0.3997, 0.3118, 0.5936], ["Tm", 0.9075, 0.9687, 0.8116], ["O", 0.9935, 0.6164, 0.5537], ["N", 0.3867, 0.3395, 0.4662], ["O", 0.178, 0.6707, 0.8627], ["O", 0.4304, 0.737, 0.9503], ["O", 0.0412, 0.0035, 0.4992], ["O", 0.6805, 0.8221, 0.6681], ["O", 0.9458, 0.5717, 0.8681], ["Tm", 0.6705, 0.6386, 0.6359], ["O", 0.504, 0.2283, 0.9527], ["Tm", 0.1808, 0.9335, 0.6456], ["Tm", 0.5388, 0.0846, 0.7876], ["O", 0.8518, 0.698, 0.618], ["Tm", 0.2644, 0.3235, 0.9225], ["N", 0.1445, 0.1616, 0.9678], ["Tm", 0.8418, 0.7418, 0.5464], ["N", 0.701, 0.4814, 0.6863], ["O", 0.5893, 0.1275, 0.5562], ["O", 0.7108, 0.2496, 0.4933], ["Tm", 0.8785, 0.3516, 0.767], ["O", 0.2275, 0.3183, 0.67], ["O", 0.3567, 0.4456, 0.8741], ["N", 0.8262, 0.9321, 0.5726], ["Tm", 0.4322, 0.722, 0.7881], ["Tm", 0.0045, 0.7752, 0.8798], ["O", 0.3614, 0.3798, 0.987], ["O", 0.3751, 0.8745, 0.4542], ["Tm", 0.9743, 0.0653, 0.5648], ["O", 0.1005, 0.3685, 0.8864], ["Tm", 0.1067, 0.5014, 0.8301], ["Tm", 0.1906, 0.6093, 0.5305], ["Tm", 0.0809, 0.2496, 0.6224], ["Tm", 0.3624, 0.6559, 0.6961], ["Tm", 0.2638, 0.2744, 0.5287], ["N", 0.8976, 0.384, 0.4666], ["N", 0.8556, 0.8905, 0.9757], ["O", 0.4999, 0.9183, 0.5976], ["O", 0.3363, 0.8082, 0.6577], ["O", 0.2065, 0.5182, 0.9529], ["N", 0.365, 0.1025, 0.5175], ["Tm", 0.4957, 0.9144, 0.6678], ["Tm", 0.6817, 0.8567, 0.7387], ["O", 0.9422, 0.2898, 0.9523], ["O", 0.3174, 0.1804, 0.8786], ["O", 0.7231, 0.455, 0.804], ["O", 0.3787, 0.0672, 0.6525], ["O", 0.0961, 0.5082, 0.4805], ["Tm", 0.4429, 0.0704, 0.9163], ["Tm", 0.7913, 0.9737, 0.9125], ["O", 0.4835, 0.674, 0.857], ["O", 0.5123, 0.2868, 0.7017], ["O", 0.5959, 0.9848, 0.8895], ["O", 0.7064, 0.978, 0.8009], ["Tm", 0.5524, 0.3824, 0.6377], ["N", 0.9234, 0.2632, 0.5752], ["Tm", 0.2328, 0.9613, 0.5131], ["O", 0.1954, 0.3784, 0.7818], ["Tm", 0.331, 0.6367, 0.9024], ["O", 0.6546, 0.3818, 0.8899], ["O", 0.3184, 0.9821, 0.9552], ["O", 0.5674, 0.0257, 0.7219], ["Tm", 0.7203, 0.2681, 0.8399], ["O", 0.1671, 0.2209, 0.4729], ["O", 0.9171, 0.2496, 0.8239], ["Tm", 0.8421, 0.3817, 0.6516], ["Tm", 0.7273, 0.2638, 0.566], ["Tm", 0.8337, 0.6291, 0.8119], ["O", 0.7966, 0.7974, 0.8702], ["O", 0.7203, 0.665, 0.4894], ["Tm", 0.2826, 0.4614, 0.619], ["O", 0.0248, 0.4512, 0.6436], ["N", 0.976, 0.9841, 0.877], ["O", 0.7056, 0.2399, 0.7629], ["O", 0.7101, 0.086, 0.9687], ["Tm", 0.0379, 0.6427, 0.6311], ["Tm", 0.974, 0.425, 0.5346], ["Tm", 0.6166, 0.8348, 0.8474], ["O", 0.4594, 0.525, 0.777], ["Tm", 0.9911, 0.1864, 0.886], ["O", 0.3913, 0.6064, 0.5405], ["Tm", 0.4087, 0.1024, 0.5858], ["Tm", 0.5836, 0.5664, 0.5314], ["N", 0.8736, 0.8419, 0.4721], ["Tm", 0.2417, 0.9695, 0.7722], ["O", 0.2067, 0.7619, 0.4878], ["O", 0.3489, 0.1395, 0.7726], ["O", 0.9612, 0.7836, 0.7996], ["O", 0.6664, 0.7219, 0.7902], ["N", 0.9431, 0.2742, 0.7053]]}, "structure_after_r2scan": {"lattice_angstrom": [[10.88, 0.0, 0.0], [0.0, 10.88, 0.0], [0.0, 0.0, 30.774]], "sites_fractional": [["Si", 0.9677, 0.9557, 0.4546], ["Si", 0.2677, 0.2598, 0.4364], ["Si", 0.01, 0.4671, 0.4403], ["Si", 0.2688, 0.7728, 0.4404], ["Si", 0.5012, 0.9505, 0.4372], ["Si", 0.7878, 0.2884, 0.4498], ["Si", 0.4791, 0.4628, 0.4502], ["Si", 0.7769, 0.7396, 0.448], ["Si", 0.1337, 0.365, 0.3902], ["Si", 0.3896, 0.114, 0.3972], ["Si", 0.119, 0.8787, 0.3995], ["Si", 0.3769, 0.6087, 0.4021], ["Si", 0.6336, 0.3758, 0.4007], ["Si", 0.8743, 0.1173, 0.4067], ["Si", 0.6389, 0.844, 0.3955], ["Si", 0.8898, 0.6148, 0.3992], ["Si", 0.9931, 0.2386, 0.355], ["Si", 0.2485, 0.9999, 0.3546], ["Si", 0.0008, 0.7496, 0.3544], ["Si", 0.2508, 0.5037, 0.3523], ["Si", 0.5071, 0.2518, 0.3551], ["Si", 0.7501, 0.9984, 0.3568], ["Si", 0.4949, 0.7381, 0.3542], ["Si", 0.7526, 0.5017, 0.3549], ["Si", 0.125, 0.125, 0.3093], ["Si", 0.375, 0.375, 0.3093], ["Si", 0.125, 0.625, 0.3093], ["Si", 0.375, 0.875, 0.3093], ["Si", 0.625, 0.125, 0.3093], ["Si", 0.875, 0.375, 0.3093], ["Si", 0.625, 0.625, 0.3093], ["Si", 0.875, 0.875, 0.3093], ["Si", 0.0, 0.0, 0.2652], ["Si", 0.25, 0.25, 0.2652], ["Si", 0.0, 0.5, 0.2652], ["Si", 0.25, 0.75, 0.2652], ["Si", 0.5, 0.0, 0.2652], ["Si", 0.75, 0.25, 0.2652], ["Si", 0.5, 0.5, 0.2652], ["Si", 0.75, 0.75, 0.2652], ["Si", 0.125, 0.375, 0.221], ["Si", 0.375, 0.125, 0.221], ["Si", 0.125, 0.875, 0.221], ["Si", 0.375, 0.625, 0.221], ["Si", 0.625, 0.375, 0.221], ["Si", 0.875, 0.125, 0.221], ["Si", 0.625, 0.875, 0.221], ["Si", 0.875, 0.625, 0.221], ["Si", 0.0, 0.25, 0.1768], ["Si", 0.25, 0.0, 0.1768], ["Si", 0.0, 0.75, 0.1768], ["Si", 0.25, 0.5, 0.1768], ["Si", 0.5, 0.25, 0.1768], ["Si", 0.75, 0.0, 0.1768], ["Si", 0.5, 0.75, 0.1768], ["Si", 0.75, 0.5, 0.1768], ["Si", 0.125, 0.125, 0.1326], ["Si", 0.375, 0.375, 0.1326], ["Si", 0.125, 0.625, 0.1326], ["Si", 0.375, 0.875, 0.1326], ["Si", 0.625, 0.125, 0.1326], ["Si", 0.875, 0.375, 0.1326], ["Si", 0.625, 0.625, 0.1326], ["Si", 0.875, 0.875, 0.1326], ["Si", 0.0053, 0.9977, 0.0883], ["Si", 0.2432, 0.256, 0.0891], ["Si", 0.9927, 0.5078, 0.0882], ["Si", 0.2424, 0.7598, 0.0855], ["Si", 0.4947, 0.0029, 0.0875], ["Si", 0.7514, 0.2518, 0.0874], ["Si", 0.4972, 0.5018, 0.0888], ["Si", 0.741, 0.7583, 0.0887], ["Si", 0.1129, 0.3794, 0.0445], ["Si", 0.3635, 0.1288, 0.0451], ["Si", 0.1203, 0.8859, 0.0353], ["Si", 0.3733, 0.6313, 0.0455], ["Si", 0.6253, 0.3806, 0.043], ["Si", 0.8881, 0.1297, 0.0463], ["Si", 0.6141, 0.8778, 0.0416], ["Si", 0.8727, 0.6427, 0.045], ["Si", 0.0237, 0.2343, 0.9956], ["Si", 0.2281, 0.0433, 0.992], ["Si", 0.9598, 0.7844, 0.9934], ["Si", 0.2587, 0.4904, 0.0053], ["Si", 0.4674, 0.276, 0.0039], ["Si", 0.7678, 0.9938, 0.0072], ["Si", 0.5092, 0.7254, 0.9963], ["Si", 0.7314, 0.5375, 0.0028], ["Tm", 0.7075, 0.1609, 0.7031], ["O", 0.2093, 0.0306, 0.7098], ["O", 0.1712, 0.1467, 0.5699], ["Tm", 0.3432, 0.1886, 0.7036], ["O", 0.2601, 0.9032, 0.5763], ["O", 0.5237, 0.2748, 0.8227], ["N", 0.0346, 0.8121, 0.6772], ["O", 0.5835, 0.987, 0.4795], ["O", 0.801, 0.1757, 0.8977], ["Tm", 0.8634, 0.8922, 0.6465], ["O", 0.622, 0.6281, 0.9856], ["O", 0.0626, 0.0236, 0.7768], ["Tm", 0.5414, 0.4843, 0.8483], ["Tm", 0.0077, 0.078, 0.7105], ["Tm", 0.5265, 0.1766, 0.4879], ["Tm", 0.3281, 0.2899, 0.821], ["O", 0.4436, 0.9164, 0.8098], ["N", 0.4503, 0.5693, 0.6419], ["O", 0.6248, 0.7288, 0.5688], ["Tm", 0.5998, 0.4217, 0.7461], ["Tm", 0.3926, 0.7465, 0.5922], ["Tm", 0.7234, 0.2861, 0.948], ["Tm", 0.1073, 0.4208, 0.7183], ["N", 0.9819, 0.5358, 0.7711], ["O", 0.4961, 0.7782, 0.7272], ["O", 0.2504, 0.7672, 0.7625], ["Tm", 0.6378, 0.9375, 0.5495], ["O", 0.1597, 0.4181, 0.5633], ["O", 0.2133, 0.6492, 0.601], ["O", 0.8016, 0.4795, 0.9608], ["O", 0.7012, 0.2373, 0.6391], ["O", 0.8246, 0.9974, 0.7128], ["N", 0.6814, 0.4584, 0.5848], ["Tm", 0.066, 0.7211, 0.7417], ["O", 0.004, 0.7054, 0.9495], ["O", 0.174, 0.5912, 0.6968], ["N", 0.017, 0.0587, 0.6369], ["Tm", 0.987, 0.5032, 0.9333], ["O", 0.3951, 0.3128, 0.5946], ["Tm", 0.907, 0.9788, 0.8122], ["O", 0.9942, 0.6202, 0.5552], ["N", 0.3836, 0.339, 0.464], ["O", 0.1785, 0.6765, 0.8646], ["O", 0.4349, 0.743, 0.9516], ["O", 0.0344, 0.0061, 0.4989], ["O", 0.6799, 0.8239, 0.6705], ["O", 0.9457, 0.576, 0.8699], ["Tm", 0.6695, 0.6392, 0.6383], ["O", 0.5026, 0.2317, 0.954], ["Tm", 0.1843, 0.936, 0.6457], ["Tm", 0.5371, 0.0861, 0.7901], ["O", 0.8506, 0.6996, 0.6195], ["Tm", 0.2642, 0.3273, 0.9245], ["N", 0.1433, 0.1629, 0.9694], ["Tm", 0.8383, 0.7396, 0.5485], ["N", 0.7005, 0.4831, 0.6875], ["O", 0.5881, 0.1291, 0.5559], ["O", 0.7164, 0.2491, 0.4945], ["Tm", 0.8806, 0.3505, 0.7698], ["O", 0.2292, 0.3214, 0.6724], ["O", 0.3554, 0.4495, 0.8763], ["N", 0.8251, 0.9316, 0.5736], ["Tm", 0.4299, 0.7208, 0.7904], ["Tm", 0.0027, 0.7795, 0.8813], ["O", 0.3607, 0.3814, 0.9892], ["O", 0.3778, 0.8754, 0.4539], ["Tm", 0.971, 0.0696, 0.5646], ["O", 0.1006, 0.3743, 0.8882], ["Tm", 0.1075, 0.5078, 0.8317], ["Tm", 0.1898, 0.6142, 0.5312], ["Tm", 0.0856, 0.2499, 0.6223], ["Tm", 0.3589, 0.6598, 0.6971], ["Tm", 0.2638, 0.2799, 0.5282], ["N", 0.9, 0.384, 0.4658], ["N", 0.8559, 0.892, 0.9781], ["O", 0.5062, 0.923, 0.5996], ["O", 0.3386, 0.81, 0.658], ["O", 0.2066, 0.5211, 0.9551], ["N", 0.3684, 0.1079, 0.5169], ["Tm", 0.4964, 0.918, 0.6695], ["Tm", 0.681, 0.8586, 0.7411], ["O", 0.9438, 0.2945, 0.9546], ["O", 0.3116, 0.1843, 0.8801], ["O", 0.7232, 0.4547, 0.8072], ["O", 0.3755, 0.0693, 0.6531], ["O", 0.098, 0.509, 0.4807], ["Tm", 0.4422, 0.0747, 0.9168], ["Tm", 0.791, 0.9767, 0.9143], ["O", 0.482, 0.6752, 0.8596], ["O", 0.5146, 0.2887, 0.7034], ["O", 0.5982, 0.995, 0.8893], ["O", 0.7036, 0.9782, 0.8029], ["Tm", 0.55, 0.3819, 0.639], ["N", 0.9221, 0.2696, 0.5777], ["Tm", 0.2291, 0.9741, 0.5133], ["O", 0.1916, 0.3823, 0.7833], ["Tm", 0.3301, 0.6397, 0.905], ["O", 0.6551, 0.38, 0.8923], ["O", 0.3157, 0.9842, 0.955], ["O", 0.5674, 0.0291, 0.7241], ["Tm", 0.7203, 0.2651, 0.8424], ["O", 0.1685, 0.2141, 0.4721], ["O", 0.9184, 0.2403, 0.8254], ["Tm", 0.8435, 0.3835, 0.6517], ["Tm", 0.725, 0.2656, 0.5676], ["Tm", 0.8324, 0.6311, 0.814], ["O", 0.7939, 0.7992, 0.874], ["O", 0.7205, 0.6646, 0.4901], ["Tm", 0.28, 0.465, 0.6199], ["O", 0.0286, 0.4522, 0.6451], ["N", 0.9752, 0.9859, 0.8784], ["O", 0.705, 0.2433, 0.7653], ["O", 0.7085, 0.0869, 0.9706], ["Tm", 0.0392, 0.6453, 0.6327], ["Tm", 0.9721, 0.4288, 0.5362], ["Tm", 0.6144, 0.8357, 0.8503], ["O", 0.4585, 0.5212, 0.7813], ["Tm", 0.9964, 0.1867, 0.8887], ["O", 0.3898, 0.6047, 0.5416], ["Tm", 0.4074, 0.0989, 0.5857], ["Tm", 0.5824, 0.5666, 0.5327], ["N", 0.8701, 0.8449, 0.4704], ["Tm", 0.2456, 0.9694, 0.7735], ["O", 0.2067, 0.7685, 0.4887], ["O", 0.3482, 0.1428, 0.7744], ["O", 0.9554, 0.7886, 0.8012], ["O", 0.6613, 0.723, 0.7929], ["N", 0.94, 0.2741, 0.7069]]}, "definitions": "The barrier for holes is the channel's valence edge less the insulator's, and that for electrons is the insulator's conduction edge less the channel's. By our own rule, the glass's valence edge passes over one filled level for every 20 anions, which in oxides usually puts it 0.2 to 0.7 eV under the highest, and with nitrogen can put it further. Its conduction edge passes over up to as many empty levels that are spread over fewer than ten atoms.", "run_times": ["r²SCAN and HSE06 on the channel's crystal in our DFT code (8 atoms): 26 s on 16 vCPUs (Intel Xeon).", "melt, quench and vibrations of the glass with PET-MAD, 6 runs (97 atoms): 1,436 to 1,879 s each on 4 vCPUs (AMD EPYC, Intel Xeon).", "r²SCAN relaxation of the glass in our DFT code, 6 runs (97 atoms): 157 to 690 s each on 16 vCPUs (AMD EPYC, Intel Xeon).", "levels of the glass in our DFT code, once with HSE06 and twice with dielectric-dependent PBE0, 6 runs (97 atoms): 220 to 539 s each on 16 vCPUs (AMD EPYC, Intel Xeon).", "melt and quench of the insulator on the channel with PET-MAD, 10 runs (216 atoms): 531 to 3,846 s each on 16 vCPUs (AMD EPYC, Intel Xeon).", "r²SCAN relaxation of the stack in our DFT code, 10 runs (216 atoms): 130 to 386 s each on 16 vCPUs (AMD EPYC, Intel Xeon)."]}